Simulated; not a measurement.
{"formula": "MgScInS4", "space_group": "Imma", "property": "dielectric response", "method": {"name": "r²SCAN perturbation theory, at 0 K", "program": "dft", "known_error": "In our tests against measurements, in r²SCAN, electronic permittivities over 5, in transition metals' compounds, were typically 16% too high (12 crystals), and static ones under 20 in those compounds were 13% off (10, mostly measured at room temperature)."}, "notes": ["In our tests on crystals that have gaps under 1.5 eV and no Pb or Bi, the electronic permittivity was up to 40% off.", "The indices and the reflectance, at normal incidence, hold well below the gap and above the vibrations, and the polarisability is by Clausius and Mossotti's relation. A single permittivity is a mean over directions, and the single index and the reflectance follow from the mean electronic permittivity. The principal indices are listed lowest first, and the birefringence is their spread.", "Tensors have x along a and y in the plane of a and b, and a Born tensor is that of the atom at its site's listed position, with a row for each direction of the field. An element's sites are numbered in the structure's order.", "The listed frequencies are harmonic, at Γ and transverse, with each degenerate set given once. Stability away from Γ wasn't calculated.", "The remaining notes are on the crystal's structure and ground state.", "The gap in r²SCAN is typically 20 to 30% too narrow, by our tests."], "caution": "Some of these results are doubtful; see the notes after them.", "values": {"static_permittivity": 13.4, "electronic_permittivity": 6.18, "ionic_permittivity": 7.24, "refractive_index": 2.49, "principal_refractive_indices": [2.464, 2.495, 2.499], "birefringence": 0.035, "reflectance_below_the_gap": 0.182, "electronic_polarisability_Å3_per_formula_unit": 23.1, "static_permittivity_tensor": [[13.5, 0, 0], [0, 13.5, 0], [0, 0, 13.3]], "electronic_permittivity_tensor": [[6.07, 0, 0], [0, 6.24, 0], [0, 0, 6.23]], "born_charges_e": [{"site": "Mg", "mean": 2.29, "tensor": [[2.22, 0, 0.34], [0, 2.41, 0], [0.41, 0, 2.26]]}, {"site": "Sc", "mean": 3.83, "tensor": [[3.34, 0, 0], [0, 4.24, -0.27], [0, -0.3, 3.91]]}, {"site": "In", "mean": 3.32, "tensor": [[3.63, 0, 0], [0, 2.97, 0], [0, 0, 3.37]]}, {"site": "S1", "mean": -2.27, "tensor": [[-1.56, 0, 0], [0, -2.45, 0.7], [0, 0.56, -2.81]]}, {"site": "S2", "mean": -2.45, "tensor": [[-3.04, 0, 0.62], [0, -2.36, 0], [0.76, 0, -1.96]]}], "infrared_active_frequencies_cm-1": [83, 88, 95, 103, 103, 147, 232, 236, 244, 251, 252, 266, 278, 281, 289, 297, 327, 333, 339, 378], "permittivity_that_each_adds": [0.94, 0.06, 0.38, 0.01, 0.02, 0.02, 0.08, 1.15, 0.45, 0.02, 0.75, 0.82, 0.1, 0.2, 1.05, 0.16, 0.39, 0.3, 0.31, 0.02], "other_optical_frequencies_cm-1": [101, 101, 104, 104, 145, 171, 173, 189, 199, 204, 241, 248, 251, 262, 277, 305, 318, 331, 369], "highest_polar_longitudinal_frequency_cm-1": 404}, "structure": {"cell": {"a": 7.534, "b": 7.568, "c": 10.73}, "sites": [["Mg", "4c", 0.25, 0.25, 0.25], ["Sc", "4a", 0, 0, 0], ["In", "4e", 0, 0.25, 0.6333], ["S", "8h", 0, 0.0198, 0.2393], ["S", "8i", 0.2349, 0.25, 0.0064]], "relaxed_in": "r²SCAN", "starting_structure": "a calculated one from the Alexandria database"}, "ground_state": {"method": "r²SCAN", "program": "dft", "energy_above_hull_meV_per_atom": 9, "magnetic_order": "none"}, "notes_on_the_results": {"notes": ["The k-mesh may be coarse for the vibrations. It wasn't refined further, since a small error in their forces would change the static permittivity by under 4%.", "The least direct gap is only 1.13 eV in r²SCAN, whose gaps are usually too narrow, so the electronic permittivity and the figures that grow with it may be too large. In our tests r²SCAN's ε∞ was 7% above measurement in GaAs, but 29% in Cu₂O, whose band edge has d states.", "Of the 7.24 that the ions add to the mean permittivity, 1.15 comes from the vibration at 236 cm⁻¹ (kinetic energy 55% S and 44% Sc), 1.05 from that at 289 cm⁻¹ (64% Mg and 31% S) and 0.94 from that at 83 cm⁻¹ (44% S, 38% In and 17% Mg). The polar vibrations' mean frequency, weighted by what each adds and taken over inverse squares, is 164 cm⁻¹.", "The lowest optical vibration's kinetic energy is 44% S, 38% In and 17% Mg, and the highest one's 64% S, 19% Mg and 17% Sc.", "The structure's symmetry forbids piezoelectricity."]}, "run_times": {"this_property": ["r²SCAN DFPT Γ-point phonons, permittivity and Born charges with their ground state (14 atoms, 72 k-points, further k-points of its own for the field's response): 76 s on 16 vCPUs (Intel Xeon)."]}}